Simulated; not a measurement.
{"formula": "Mg2PdIn", "space_group": "P4/mmm", "property": "surface energy and work function", "of": {"face": "(0 0 1)", "terminations": ["Mg, with Pd at 1.56 Å beneath it as cut", "In, with Mg at 2.22 Å beneath it as cut"]}, "method": {"name": "r²SCAN on a slab", "program": "dft", "known_error": "In our r²SCAN tests, work functions were 0.2 eV too low on average and up to 0.7 (37 faces of 16 crystals), and five elements' mean surface energies within 21% of measurement; compounds' are untested."}, "notes": ["The surface stress is rough: in our test on one face of a metal, it went from 0.8 to 1.9 N/m with the mesh and the thickness.", "The cut breaks 39.8 Mg–In (3.15 Å) bonds per nm², for the two new faces together.", "The slab's two sides differ, so its energy and stress are their means, and any pair of numbers is in the order of the terminations.", "The slab is bare and stoichiometric. A learned potential (PET-OMat) chose its cut and starting positions, from which r²SCAN relaxed it, with its middle held. A reconstruction may have been missed, and no other thickness was tried."], "structure": {"cell": {"a": 3.169, "c": 7.564}, "sites": [["Mg", "2g", 0, 0, 0.2069], ["Pd", "1c", 0.5, 0.5, 0], ["In", "1d", 0.5, 0.5, 0.5]], "relaxed_in": "r²SCAN", "starting_structure": "a calculated one from the Alexandria database", "slab": {"atoms": 8, "thickness_A": 15.1, "surface_cell": {"a": 3.17, "b": 3.17, "gamma": 90.0}}}, "values": {"mean_surface_energy_J_per_m2": 0.75, "work_function_eV": [3.24, 4.18], "mean_tensile_surface_stress_averaged_over_directions_N_per_m": 0.6, "outer_atoms_move_out_from_slab_middle_A": [{"Mg": -0.01}, {"In": 0.0}]}, "ground_state": {"method": "r²SCAN", "program": "dft", "energy_above_hull_meV_per_atom": 0, "magnetic_order": "none"}, "run_times": {"this_property": ["The learned potential PET-OMat, first guess at the structure, which DFT may not use (4 atoms): 9 s on 4 vCPUs (AMD EPYC).", "The learned potential PET-OMat, screening and relaxations of candidate slabs, 3 runs (at most 112 atoms): from 33 s (1 face) to 3.1 min (14 faces) on 16 vCPUs (AMD EPYC), summing to 4.6 min.", "r²SCAN relaxation in a fixed cell (8 atoms, 144 k-points, cell with vacuum, 4 steps): 27 s on 4 vCPUs (Intel Xeon).", "r²SCAN relaxation in a fixed cell, 3 runs (cell with vacuum): from 30 s (28 atoms, 48 k-points, 5 steps) to 87 s (40 atoms, 36 k-points, 5 steps) on 16 vCPUs, summing to 2.6 min.", "r²SCAN single point, 4 runs: from 29 s (4 atoms, 2,916 k-points) to 82 s (8 atoms, 1,512 k-points) on 4 vCPUs (Intel Xeon), summing to 3.4 min.", "r²SCAN single point, 3 runs (cell with vacuum): from 53 s to 2.6 min (both of those: 40 atoms, 72 k-points) on 16 vCPUs (Intel Xeon), summing to 4.6 min.", "Together these used 3.4 vCPU-hours.", "These runs were for 4 cuts of its faces together."]}}